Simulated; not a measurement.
{"formula": "Ce4PuS10", "space_group": "I4/m", "property": "electric field gradients and quadrupole couplings", "method": {"name": "r²SCAN", "program": "dft", "known_error": "In our tests on 74 crystals, none a known magnet or with a U, 83 quadrupole couplings lay typically 10% from the measured ones, but small ones can be far off, and in four salts with nearly degenerate d orbitals Fe's Mössbauer splittings were mostly 1.6 to 3 times too large."}, "notes": ["The gradients are for atoms at rest. Vzz is the tensor's principal value of largest size. A coupling is the size of eQVzz/h, for the isotope's tabulated quadrupole moment Q (Stone, IAEA, INDC(NDS)-0833, 2021). A site's number counts its element's sites in the structure's order.", "Spin–orbit coupling is left out, which can move the gradients at and beside Ce and Pu. In our tests it moved some heavy elements' by next to nothing, and Bi's in Bi₂Se₃ by over half.", "The remaining notes are on the crystal's structure and ground state.", "r²SCAN leaves the 4f electron of trivalent Ce at the Fermi level, which can make an insulator a metal. A partly filled 4f shell has several states in r²SCAN, and a calculation can end in one that is up to 0.1 eV per atom above the lowest.", "A partly filled 5f shell has several states in r²SCAN, and a calculation can end in one that is up to 0.1 eV per atom above the lowest, with another gap and another ranking of the magnetic orders.", "r²SCAN puts the filled 5f levels of plutonium too high and the empty ones too low, so the real gap may be much wider than r²SCAN's.", "r²SCAN can choose the wrong magnetic order, or give one to a crystal that really has none."], "caution": "Some of these results are doubtful; see the notes after them.", "structure": {"cell": {"a": 10.319, "c": 6.577}, "sites": [["Ce", "8h", 0.2003, 0.3996, 0], ["Pu", "2a", 0, 0, 0], ["S", "4d", 0, 0.5, 0.25], ["S", "16i", 0.0993, 0.1977, 0.2487]], "relaxed_in": "r²SCAN", "starting_structure": "a calculated one from the Alexandria database"}, "values": {"sites": {"Ce": {"Vzz_1e21_V_per_m2": null}, "Pu": {"Vzz_1e21_V_per_m2": null}, "S1": {"Vzz_1e21_V_per_m2": 0.032, "asymmetry": 0.89, "Vzz_axis": "at right angles to c", "isotope": "33S", "quadrupole_coupling_size_MHz": 0.054, "highest_NQR_line_MHz": 0.031}, "S2": {"Vzz_1e21_V_per_m2": -0.74, "asymmetry": 0.81, "isotope": "33S", "quadrupole_coupling_size_MHz": 1.25, "highest_NQR_line_MHz": 0.689}}}, "ground_state": {"method": "r²SCAN", "program": "dft", "energy_above_hull_meV_per_atom": 43, "magnetic_order": "antiferromagnetic", "kind_of_order_is_decided_in_this_method": false}, "notes_on_the_results": {"notes": ["In 10²¹ V/m², Vzz comes out as +1.01 (asymmetry 0.20) at Ce and +7.58 (asymmetry 0.66) at Pu. That isn't given as a value, since the f shell may be partly filled, and this calculation can't be relied on for which of its orbitals are filled.", "By Löwdin's projections, S1's p orbital along the axis of Vzz holds 1.52 electrons, and the two across it 1.52 each on average; S2's p orbital along the axis of Vzz holds 1.52 electrons, and the two across it 1.50 each on average. These counts move charge from anions to cations, so they compare only between sites with like neighbours, and to about 0.03 electron. In our tests an imbalance of under 0.2 electron followed the gradient poorly.", "The gradients are those of the magnetic state, whose order, uneven filling of the orbitals or slight distortion can give a site a gradient or an asymmetry that the structure's symmetry forbids. Where it makes a site's atoms differ, the largest is given. Vzz runs from −0.74 to +0.64 at S2 and from +0.80 to +1.01 at Ce. An NQR line leaves out the hyperfine field of that order, which would split it.", "Where the asymmetry is near 1, Vzz's sign and axis say little.", "The remaining notes are on the crystal's structure and ground state.", "The ground state's moments on plutonium are the spins alone, without the orbital moments that spin–orbit coupling brings. The real moments on plutonium, and their order, may be quite different, or they may vanish.", "The magnetic order is undecided, since the orders that were compared may have ended in different structures or states.", "Its Ce comes out tetravalent, with no moment, which is doubtful in a compound without N, O, F or Cl: in our tests Ce was trivalent in all 30 such compounds that had a gap and a measured structure, though most of their formulas ask for that. So the real crystal, if it exists, may have moments on Ce, and then a narrower gap or none, whatever the method's usual error."]}, "run_times": {"this_property": ["r²SCAN single point with electric field gradients (30 atoms, 96 k-points, spin-polarised): 30 min on 16 vCPUs (Intel Xeon).", "r²SCAN single point (30 atoms, 96 k-points, spin-polarised): 41 min on 16 vCPUs (Intel Xeon).", "Together these used 19 vCPU-hours."]}}